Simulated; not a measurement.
{"formula": "B", "space_group": "Pnnm", "property": "point defect", "of": {"defect": "interstitial Li"}, "method": {"name": "HSE06 supercell at one k-point, with the atoms held where r²SCAN left them after a search in PBEsol, and corrected for its size", "program": "VASP 6.6.1, with our DFT code for the band gap and the permittivities, and pydefect 0.10.1 for the correction", "known_error": "This sort of defect wasn't checked systematically, but donors' levels deeper than 0.1 eV were 0.3 eV from measured ones on average, and anion vacancies' 0.5 eV."}, "notes": ["Charges from +1 to −1 were calculated, in a supercell of 112 atoms whose images lie 10.1 Å apart. There, at one mean-value k-point, away from Γ, VASP relaxed eight defect structures with PBEsol, and then, with r²SCAN, the best at each charge that the defect held. A relaxation stops, often at its first step in the second functional, once it is predicted to gain under 4 meV more in the first or 8 meV in the second, and that gain is counted. One that runs out of steps may have up to 50 meV left. The size correction (after Kumagai and Oba) uses a static permittivity of 9 to 21 by axis.", "Only its likeliest places were calculated, so a lower one may have been missed. Only the nearest neighbours are listed, so longer bonds may be left out.", "A shallow level's depth isn't the hybrid's own, since the model takes its mass and permittivity from the study in r²SCAN.", "The remaining notes are on the crystal's structure and ground state.", "A real form can lie above another if it is made at high pressure or temperature. DFT can also misrank two forms, as r²SCAN puts rutile above anatase, and hcp Co above bcc.", "The gap in r²SCAN is typically 20 to 30% too narrow, by our tests."], "caution": "Some of these results are doubtful; see the notes after them.", "values": {"host_band_gap_eV": 2.21, "stable_charges": [1, 0], "transition_levels": [{"charges": "+1/0", "above_valence_band_eV": 2.17, "below_conduction_band_eV": 0.04, "kind": "shallow donor"}]}, "structure": {"cell": {"a": 5.032, "b": 5.6, "c": 6.935}, "sites": [["B", "4g", 0.1479, 0.2292, 0], ["B", "4g", 0.3302, 0.9807, 0], ["B", "4g", 0.3357, 0.4924, 0], ["B", "8h", 0.1531, 0.4072, 0.2081], ["B", "8h", 0.1606, 0.7192, 0.1253]], "relaxed_in": "r²SCAN", "starting_structure": "a calculated one from the Materials Project"}, "ground_state": {"method": "r²SCAN", "program": "our DFT code", "energy_above_hull_meV_per_atom": 29, "magnetic_order": "none"}, "notes_on_the_results": {"notes": ["VASP then ran HSE06 on two of the defect's structures and on the perfect cell, with the atoms held. Those are the states that were stable in r²SCAN or might become so, and the hybrid hasn't tested any other charge. The valence-band top is the perfect cell's highest level, moved by r²SCAN's step from its k-point to the true top, and the gap of 2.2 eV is HSE06's by our DFT code.", "As the Fermi level rises through the gap, the defect's charge goes from +1 to 0. (+1/0) is shallow: no deeper state of its electron was found, and a hydrogen-like model with a calculated band mass of 0.51 free-electron masses binds it by roughly 0.043 eV. No negative state was found to be stable in the gap.", "Counting from the valence-band top, the study from r²SCAN's energies, in the same gap, has (+1/0) shallow, about 0.043 eV from the conduction-band bottom by a hydrogen-like model.", "At a charge of +1, it has 12 B at 1.97 to 2.37 Å.", "In HSE06 some of the charge is in a band at a charge of 0, so that state is left out.", "These further numbers aren't settled. A state at a charge of 0 isn't counted, since some of the charge is in a band. If it is counted, then by HSE06's own states, at +1 and 0, (+1/0) lies 0.18 eV below the conduction-band bottom. The energy of so spread an electron depends on the cell. At its one k-point, the perfect crystal's lowest empty level lies 0.25 eV above the conduction-band bottom, and the electron gains up to 0.17 eV by exchange with itself.", "The remaining notes are on the crystal's structure and ground state.", "Another structure of this formula, a measured one (COD 9017847) in space group R-3m, lies 29 meV per atom below the crystal."]}, "run_times": {"this_property": ["Our DFT code, r²SCAN single point (28 atoms, 48 k-points): 5 s on 4 vCPUs (AMD EPYC).", "Our DFT code, HSE06 single point with band energies (28 atoms, 54 k-points, bands at 7 k-points): 84 s on 16 vCPUs (AMD EPYC).", "Our DFT code, r²SCAN single point with band energies (28 atoms, 108 k-points, bands at 4 k-points): 21 s on 4 vCPUs (AMD EPYC 7R43).", "Our DFT code, r²SCAN DFPT Γ-point phonons, permittivity and Born charges with their ground state (28 atoms, 72 k-points, further k-points of its own for the field's response): 5 s on one H100 GPU.", "pydefect, finite-size charge corrections, 9 runs: 2 s each on 4 vCPUs, summing to 18 s.", "Its runs, timed or not, include those on the perfect crystal, and the semilocal search for the defect's structures."]}}